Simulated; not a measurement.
{"formula": "HfPtAu", "space_group": "P4/mmm", "property": "relaxed structure and formation energy", "method": {"name": "r²SCAN", "program": "dft", "known_error": "On alloys and other crystals with few anions or none in our tests, it missed measured formation enthalpies by 0.05 eV per atom and volumes by 1.5% on average. Its competing phases and elements may have used any of our builds. Put on one zero, their energies agreed within 0.13 meV per atom in nine of ten, but about one magnetic run in fifty ended in another state."}, "notes": ["A learned potential took the relaxation's first steps, and DFT finished it. No distortion of lower symmetry was looked for, except any that an order of spins or orbitals brings, so the crystal may be unstable against one.", "The values with spin–orbit coupling rest on a further run, with no atom moved. All the others leave it out.", "The hull is built from a list of measured and predicted phases of these elements, in the same method. Most of those were relaxed by a learned potential and then loosely by DFT, which in a few left the potential's cell as it was.", "In our tests the cohesive energies of 22 transition metals missed by 0.4 eV per atom on average, and a compound carries its elements' errors in proportion.", "The states at the Fermi level are averaged over about 0.1 eV.", "A label such as Hf1 counts that element's sites, in the structure's order.", "The formation energy is relative to hcp Hf, fcc Pt and fcc Au."], "values": {"formation_energy_eV_per_atom": -0.935, "energy_above_hull_meV_per_atom": 44, "cohesive_energy_eV_per_atom": 6.09, "band_gap_eV": 0.0, "states_at_fermi_level_per_eV_per_atom": 0.34, "unenhanced_sommerfeld_coefficient_mJ_per_K2_per_mol_of_atoms": 0.79, "density_g_per_cm3": 17.88, "volume_Å3_per_atom": 17.66, "magnetic_order": "none", "formation_energy_with_spin_orbit_eV_per_atom": -0.937, "band_gap_with_spin_orbit_eV": 0.0, "states_at_fermi_level_with_spin_orbit_per_eV_per_atom": 0.34, "dimensions_of_bonding": 3, "is_polar": false, "nearest_neighbours_Å": {"Pt–Pt": 2.82, "Au–Au": 2.85, "Hf–Pt": 2.85, "Hf–Au": 2.86}, "neighbours": {"Hf1": "8 Au at 2.86 Å, 2 Pt at 2.91 Å and 4 Hf at 3.50 Å", "Hf2": "8 Pt at 2.85 Å, 2 Au at 2.90 Å and 4 Hf at 3.50 Å", "Pt": "1 Pt at 2.82 Å, 5 Hf (4 at 2.85 and 1 at 2.91 Å) and 4 Au at 2.89 Å", "Au": "1 Au at 2.85 Å, 5 Hf (4 at 2.86 and 1 at 2.90 Å) and 4 Pt at 2.89 Å"}, "lowest_mixture_of_other_formulas": [{"formula": "Hf2Pt3Au", "space_group": "P4mm", "share_of_atoms": 0.5, "formation_energy_eV_per_atom": -1.068, "structure_is_from": "OQMD"}, {"formula": "Hf2PtAu3", "space_group": "P4mm", "share_of_atoms": 0.5, "formation_energy_eV_per_atom": -0.809, "structure_is_from": "OQMD"}], "energy_above_that_mixture_meV_per_atom": 4}, "structure": {"cell": {"a": 3.501, "c": 8.646}, "sites": [["Hf", "1a", 0, 0, 0], ["Hf", "1d", 0.5, 0.5, 0.5], ["Pt", "2g", 0, 0, 0.337], ["Au", "2h", 0.5, 0.5, 0.1647]], "relaxed_in": "r²SCAN", "before_relaxation": {"source": "a calculated one from the Open Quantum Materials Database", "space_group": "P4/mmm", "cell": {"a": 3.512, "c": 8.696}, "sites": [["Hf", "1a", 0, 0, 0], ["Hf", "1d", 0.5, 0.5, 0.5], ["Pt", "2g", 0, 0, 0.3378], ["Au", "2h", 0.5, 0.5, 0.1646]]}}, "notes_on_the_results": {"notes": ["The crystal lies 44 meV per atom above another structure of this formula, one from OQMD in space group P4/nmm. That structure has a formation energy of −0.979 eV per atom and 17.7 Å³ per atom, and is listed with 6 atoms in its primitive cell. On its own mesh of k-points, that structure's gap is zero in r²SCAN.", "No lower state came from starting with parallel or opposed spins."]}, "run_times": {"relaxation_and_ground_state": ["The learned potential PET-MAD, first guess at the structure, which DFT may not use (6 atoms): 10 s on 4 vCPUs (Intel Xeon).", "r²SCAN single point, 12 runs: from 8 s (6 atoms, 288 k-points, light settings) to 36 s (12 atoms, 144 k-points, spin-polarised, light settings) on 4 vCPUs (Intel Xeon), summing to 3.8 min.", "r²SCAN relaxation (6 atoms, 384 k-points, 5 steps): 23 s on 4 vCPUs (Intel Xeon).", "r²SCAN single point with band energies (6 atoms, 384 k-points, bands at 205 k-points): 21 s on 4 vCPUs (Intel Xeon).", "r²SCAN single point with density of states (6 atoms, 216 k-points, 1,728-point k-mesh for the density of states): 22 s on 4 vCPUs (Intel Xeon).", "r²SCAN+SOC single point with density of states (6 atoms, 216 k-points, 1,728-point k-mesh for the density of states): 19 s on 16 vCPUs (Intel Xeon).", "Together these used 25 vCPU-minutes."]}}